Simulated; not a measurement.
{"formula": "Ba6Te3SeBr2", "space_group": "C2/m", "property": "orbital make-up of the electronic states", "method": {"name": "r²SCAN+rVV10, with Löwdin's projections of the states", "program": "our DFT code", "known_error": "In our tests on 61 crystals, our DFT code and VASP agreed within 0.05 eV on a centre and 1 point on a share nine times in ten, but another choice of orbitals often changes a share by 10 to 60% of itself, and typically moves a centre by 0.1 eV, or by 0.3 for an early metal's d and 0.7 for a metal's p."}, "notes": ["Our DFT code projects the states on free atoms' orbitals, made orthogonal by Löwdin's method, and our own script averages over energy, so counts and shares are approximate.", "A shell's centre is the mean energy of the middle 80% of its filled states, over all its element's atoms, and its marks are the means around their 10% and 90% points. Its count includes its share of the bonds, so a formally empty shell has one too.", "Energies are from the Fermi level, and states are counted down to −17 eV. A shell may have gaps between its marks, so its centre is a mean and needn't be a level. Weight in a distant band can pull a mark far out, and the centre too.", "Densities of states are of both spins, and are converged to about 5%, except beside narrow peaks and in dips. Those at the Fermi level are averaged over about 0.1 eV, so beside a steep edge they take in its tail.", "The rest of the states lies in shells that aren't named, such as most elements' outer s, or in no orbital, as between the atoms. Most metals' empty p shells aren't projected on, so their neighbours' counts and shares take in part of that weight.", "The empty d shell of Ba is projected on for the shares, and not for the counts.", "The d shell of Ba is wide enough to take in part of the neighbours' states, so its weight at the Fermi level can be too high.", "These states are calculated without spin–orbit coupling, which would split Ba 5p, Br 4p, Se 4p and Te 5p."], "values": {"filled_shells": {"Ba 5p": {"electrons_per_atom": 6.0, "centre_eV": -14.99, "lower_mark_eV": -15.3, "upper_mark_eV": -14.5}, "Te 5s": {"electrons_per_atom": 1.8, "centre_eV": -11.76, "lower_mark_eV": -13.2, "upper_mark_eV": -11.7}, "Te 5p": {"electrons_per_atom": 5.4, "centre_eV": -3.51, "lower_mark_eV": -4.1, "upper_mark_eV": -3.1}, "Se 4p": {"electrons_per_atom": 5.4, "centre_eV": -3.82, "lower_mark_eV": -4.2, "upper_mark_eV": -3.2}, "Br 4p": {"electrons_per_atom": 5.8, "centre_eV": -6.22, "lower_mark_eV": -6.4, "upper_mark_eV": -6.1}}, "states_at_the_fermi_level_per_eV_per_atom": 0.35, "mean_states_per_eV_per_atom_in_ranges_from_the_fermi_level": {"−1.5 to 0 eV": 0.11, "−0.3 to 0 eV": 0.31, "0 to 0.3 eV": 0.44, "0 to 1.5 eV": 0.68}, "shares_at_the_fermi_level_percent": {"Ba 5d": 90, "Te 5p": 3, "Br 4p": 1, "Se 4p": 1, "the rest": 5}, "states_at_the_fermi_level_per_eV_per_atom_of_its_element": {"Ba 5d": 0.63, "Te 5s": 0.001, "Te 5p": 0.036, "Se 4p": 0.037, "Br 4p": 0.027}}, "structure": {"cell": {"a": 8.378, "b": 14.498, "c": 8.213, "beta": 109.79}, "sites": [["Ba", "4i", 0.2599, 0, 0.747], ["Ba", "8j", 0.2427, 0.3386, 0.7439], ["Te", "2a", 0, 0, 0], ["Te", "4g", 0, 0.3294, 0], ["Se", "2d", 0, 0.5, 0.5], ["Br", "4h", 0, 0.1657, 0.5]], "relaxed_in": "r²SCAN+rVV10", "starting_structure": "a calculated one from the Alexandria database"}, "ground_state": {"method": "r²SCAN+rVV10", "program": "our DFT code", "energy_above_hull_meV_per_atom": 10, "magnetic_order": "none"}, "repeats": [{"of": "the analysis of the shells", "report": ["Our own script projected VASP's r²SCAN+rVV10 states of our DFT code's structure on free atoms' orbitals, made orthogonal by Löwdin's method, so counts and shares are approximate.", "Filled states per atom, of the shells that this analysis covers, with their centre, and in brackets their mean energies around the 10% and the 90% mark: Ba 5p, 6.0 electrons at −14.98 eV (−15.27 to −14.54); Te 5s, 1.8 electrons at −11.75 eV (−13.18 to −11.71); Te 5p, 5.4 electrons at −3.51 eV (−4.14 to −3.13); Se 4p, 5.4 electrons at −3.82 eV (−4.22 to −3.24); Br 4p, 5.8 electrons at −6.23 eV (−6.37 to −6.11).", "Energies are from the Fermi level, and states are counted down to −17 eV. A shell may have gaps between its marks, and a little weight in a distant band can pull either one far out."]}, {"of": "the analysis of the Fermi level", "report": ["Our own script projected VASP's r²SCAN+rVV10 states of our DFT code's structure on free atoms' orbitals, made orthogonal by Löwdin's method, so counts and shares are approximate.", "States at the Fermi level, per eV and per atom of each element: Ba 5d 0.622, Te 5s 0.001, Te 5p 0.036, Se 4p 0.036 and Br 4p 0.027. So the states there are 90% Ba 5d, 3% Te 5p, 1% Se 4p, 1% Br 4p and 5% in other orbitals. The d shell of Ba is wide enough to take in part of its neighbours' states, so its share can be too high.", "All the states, of both spins, per eV and atom: 0.346 at the Fermi level. Below it they average 0.309 over 0.3 eV and 0.111 over 1.5 eV, and above it 0.434 and 0.684.", "Within 1.5 eV of the Fermi level, and averaged over about 0.1 eV, that density is highest (0.95) at +1.35 eV. Unaveraged, it is under 0.002, as in a gap or a very light band, from about −2.90 to −0.80 eV."]}], "notes_on_the_results": {"notes": ["Within 1.5 eV of the Fermi level the density of states, per eV and atom and averaged over about 0.1 eV, is highest (0.95) at +1.35 eV. Unaveraged, it is under 0.002, as in a gap or a very light band, from about −2.89 to −0.79 eV."]}, "run_times": {"this_property": ["Our DFT code, r²SCAN+rVV10 single point with density of states, 2 runs (12 atoms, 5×5×5 k-mesh, 900-point k-mesh for the density of states): 87 to 99 s each on 16 vCPUs (Intel Xeon).", "Of these, the runs added for the analysis of the shells (methods run: r²SCAN+rVV10) used 23 vCPU-minutes.", "Of these, the runs added for the analysis of the Fermi level (methods run: r²SCAN+rVV10) used 26 vCPU-minutes.", "A calculation may also rest on runs that weren't added for it."]}}